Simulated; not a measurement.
{"formula": "YScCoRu", "space_group": "F-43m", "property": "magnetic ground state among collinear orders", "method": {"name": "r²SCAN", "program": "dft", "known_error": "On metals of V to Ni other than oxides and halides in our tests, it told rightly whether a magnet has a net moment or is an antiferromagnet in 82 of 96, made strong magnets' net moments 14% too large on average, and gave moments to 13 of 22 that have no magnetic order. Its competing phases and elements may have used any of our builds. Put on one zero, their energies agreed within 0.13 meV per atom in nine of ten, but about one magnetic run in fifty ended in another state."}, "notes": ["The moments are spins alone, and a site's is that within a sphere whose radius is about 0.4 of its atom's shortest bond.", "r²SCAN puts the magnetic metals Cr, Fe and Co too low in energy beside many of their compounds, so one that has been made can seem unstable, most of all where that element is among its competing phases.", "Plain r²SCAN's moments in the antiferromagnetic metals that we tested were about right where the measured ones are large, but 1 to 2 μB too high where those are about 2 μB or less. Plain r²SCAN also gives moments, small or large, to many metals that have no magnetic order."], "caution": "Some of these results are doubtful; see the notes after them.", "structure": {"cell": {"a": 6.586}, "sites": [["Y", "4a", 0, 0, 0], ["Sc", "4b", 0.5, 0.5, 0.5], ["Co", "4c", 0.25, 0.25, 0.25], ["Ru", "4d", 0.75, 0.75, 0.75]], "relaxed_in": "r²SCAN", "starting_structure": "a calculated one from the Alexandria database"}, "values": {"magnetic_order": "antiferromagnetic", "kind_of_order_is_decided_in_this_method": true, "net_moment_μB_per_formula_unit": 0.0, "site_moments_μB": {"Y": [0.05, -0.05], "Sc": [0.07, -0.07], "Co": [1.45, -1.45]}, "list_of_orders": [{"order": "the ground state's order (spins opposed in half of the Co–Co pairs at 4.64 Å and all at 6.57 Å)", "energy_meV_per_magnetic_atom": -75}, {"order": "spins opposed in 2/3 of the Co–Co pairs at 4.64 Å and 1/3 at 6.57 Å", "energy_meV_per_magnetic_atom": -36}, {"order": "spins opposed in 2/3 of the Co–Co pairs at 4.64 Å and none at 6.57 Å", "energy_meV_per_magnetic_atom": -22}, {"order": "parallel spins", "energy_meV_per_magnetic_atom": 0}]}, "ground_state": {"method": "r²SCAN", "program": "dft", "energy_above_hull_meV_per_atom": 91}, "notes_on_the_results": {"notes": ["By their coarse meshes of k-points, the list's energies can be several meV off.", "Spins are opposed in half of the Co–Co pairs at 4.66 Å and in all at 6.59 Å. The spins form alternating (111) layers, 3.8 Å apart.", "This is the lowest state found from five collinear starts. The list's distances and energies, per Co, are from rougher runs with fewer k-points, on the structure relaxed from parallel spins. With the two compared states relaxed and with the full k-points, this state lies 74 meV per Co below parallel spins. The list leaves out the state without moments, which lies at +84."]}}